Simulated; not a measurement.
{"formula": "C22H36F8I2N2O2", "space_group": "P-1", "property": "magnetic ground state among collinear orders", "method": {"name": "r²SCAN+rVV10", "program": "dft", "known_error": "On insulators without a U in our tests, it told rightly whether a magnet has a net moment or is an antiferromagnet in 124 of 135, missed measured ordered moments by 0.4 μB on average, and gave an order to 9 of 22 that really have none. Its competing phases and elements may have used any of our builds. Put on one zero, their energies agreed within 0.13 meV per atom in nine of ten, but about one magnetic run in fifty ended in another state."}, "notes": ["The formula unit of a net moment is C₁₁H₁₈ONIF₄.", "The moments are spins alone, and a site's is that within a sphere whose radius is about 0.4 of its atom's shortest bond.", "The values with spin–orbit coupling rest on a further run, with no atom moved and the spins started along c. All the others leave it out."], "caution": "Some of these results are doubtful; see the notes after them.", "structure": {"cell": {"a": 5.594, "b": 10.91, "c": 12.157, "alpha": 67.31, "beta": 87.15, "gamma": 90.08}, "sites": [["C", "2i", 0.0608, 0.4312, 0.022], ["C", "2i", 0.1117, 0.3708, 0.1566], ["C", "2i", 0.0983, 0.3451, 0.6302], ["C", "2i", 0.2287, 0.0941, 0.8583], ["C", "2i", 0.249, 0.3411, 0.732], ["C", "2i", 0.2592, 0.093, 0.5739], ["C", "2i", 0.2612, 0.3396, 0.5286], ["C", "2i", 0.3796, 0.7633, 0.5268], ["C", "2i", 0.3913, 0.2135, 0.7832], ["C", "2i", 0.411, 0.2141, 0.5646], ["C", "2i", 0.4141, 0.7686, 0.1405], ["H", "2i", 0.0314, 0.7376, 0.3395], ["H", "2i", -0.005, 0.4361, 0.5997], ["H", "2i", 0.0716, 0.0855, 0.8119], ["H", "2i", 0.0938, 0.0832, 0.6281], ["H", "2i", 0.1375, 0.3485, 0.8054], ["H", "2i", 0.1598, 0.3432, 0.4527], ["H", "2i", 0.1675, 0.1055, 0.9406], ["H", "2i", 0.2125, 0.1036, 0.4845], ["H", "2i", 0.2646, 0.6811, 0.5293], ["H", "2i", 0.2722, 0.8517, 0.5067], ["H", "2i", 0.2894, 0.6883, 0.194], ["H", "2i", 0.3145, 0.8593, 0.1003], ["H", "2i", 0.3291, 0.0025, 0.8821], ["H", "2i", 0.3612, 0.0026, 0.6125], ["H", "2i", 0.374, 0.4267, 0.7009], ["H", "2i", 0.3824, 0.4267, 0.4958], ["H", "2i", 0.45, 0.7375, 0.6149], ["H", "2i", 0.4976, 0.7427, 0.0696], ["O", "2i", 0.3206, 0.8992, 0.2884], ["N", "2i", 0.4875, 0.8146, 0.3167], ["I", "2i", 0.244, 0.17, 0.2061], ["F", "2i", 0.0832, 0.654, 0.0015], ["F", "2i", 0.0902, 0.6326, 0.7772], ["F", "2i", 0.2729, 0.4487, 0.1792], ["F", "2i", 0.2725, 0.4442, 0.9601]], "relaxed_in": "r²SCAN+rVV10", "starting_structure": "a measured one from the Crystallography Open Database"}, "values": {"magnetic_order": "antiferromagnetic", "kind_of_order_is_decided_in_this_method": false, "net_moment_μB_per_formula_unit": 0.0, "site_moments_μB": {"O": [0.22, -0.22], "N": [0.25, -0.25]}, "with_spin_orbit": {"sizes_of_spin_moments_μB": {"O": 0.22, "N": 0.25}}, "without_it_on_the_same_k_points": {"sizes_of_spin_moments_μB": {"O": 0.22, "N": 0.25}}, "list_of_orders": [{"order": "the ground state's order (spins opposed in none of the N–O pairs at 4.72 Å, all of the N–N pairs at 6.59 Å and all of the O–O pairs at 6.69 Å)", "energy_meV_per_magnetic_atom": -0.2}, {"order": "spins opposed in all of the N–O pairs at 4.72 Å, all of the N–N pairs at 6.59 Å and none of the O–O pairs at 6.69 Å", "energy_meV_per_magnetic_atom": -0.2}, {"order": "spins opposed in all of the N–O pairs at 4.72 Å, none of the N–N pairs at 6.59 Å and none of the O–O pairs at 6.69 Å", "energy_meV_per_magnetic_atom": -0.1}, {"order": "parallel spins", "energy_meV_per_magnetic_atom": 0}]}, "ground_state": {"method": "r²SCAN+rVV10", "program": "dft", "energy_above_hull_meV_per_atom": 262}, "notes_on_the_results": {"notes": ["By their coarse meshes of k-points, the list's energies can be several meV off.", "Its volume ends 5% smaller than in the measured structure from which it began. The calculation leaves out thermal and zero-point expansion.", "The magnetic order is undecided, since the lowest states are too close to rank with confidence. One of them has a net moment of 1.0 μB per formula unit, and the values are for another. Spins are parallel out to 5.59 Å, and opposed in all of the N–N pairs at 6.59 Å and in none of the N–O pairs at 6.60 Å. The spins form alternating (001) layers, 4.4 to 6.8 Å apart.", "This is the lowest state found from 18 collinear starts. The list's distances and energies, per O or N atom, are from rougher runs with fewer k-points, on the structure relaxed from parallel spins. With the full k-points, and relaxed only where that promised a gain, this state lies 0.2 meV per O or N atom below parallel spins. Relaxing this order promised next to no gain, so its structure is the one to which the parallel start relaxed. The gap depends on the order: in r²SCAN+rVV10 and on the same k-points, another state, with a net moment of 1.0 μB per formula unit, has a gap that is 0.12 eV narrower. The list leaves out further states, from −0.1 up.", "Where a spin is spread over several atoms, as here, the gap in r²SCAN+rVV10 was typically about half of HSE06's in our tests."]}}